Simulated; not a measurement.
{"formula": "Li3N", "space_group": "P6/mmm", "property": "the elastic constants, and the bulk, shear and Young's moduli, in a hybrid", "method": {"name": "small strains in a hybrid, starting from the crystal as relaxed in B3LYP", "program": "dft", "run_in": "B3LYP", "as_run": ["The DFT code strained the relaxed crystal in B3LYP. Its stresses are corrected for a coarse k-mesh by runs of r²SCAN."], "in_general": "The crystal is strained slightly along each independent direction, in the hybrid that relaxed it and its own magnetic order. Each cell's atoms are relaxed on a coarse k-mesh, and r²SCAN's change of stress on a fine one corrects for that, except in a magnetic or correlated insulator, or where a strain nearly closes r²SCAN's gap. The moduli are Hill's means at 0 K. The DFT code relaxes the crystal and each strained cell's atoms, and gives the stresses. Our own scripts combine them and fit the constants."}, "notes": ["The DFT code strained the relaxed crystal in B3LYP. Its stresses are corrected for a coarse k-mesh by runs of r²SCAN."], "caution": "Some of these results are doubtful; see the notes after them.", "structure": {"cell": {"a": 3.603, "c": 3.842}, "sites": [["Li", "1a", 0, 0, 0], ["Li", "2d", "1/3", "2/3", 0.5], ["N", "1b", 0, 0, 0.5]], "relaxed_in": "B3LYP", "starting_structure": "a measured one from the Crystallography Open Database"}, "values": {"bulk_modulus_in_GPa": 58, "shear_modulus_in_GPa": 37, "Young's_modulus_in_GPa": 91}, "notes_on_the_results": {"notes": ["Elastic constants in GPa (atoms relaxed under strains of about 1%, x along a and y in the plane of a and b): C₁₁ = 133, C₁₂ = 34.6, C₁₃ = 6.8, C₃₃ = 157, C₄₄ = 18.8.", "A polycrystal, by Hill's mean: bulk modulus 57.8 GPa, shear modulus 36.9 GPa, Young's modulus 91.3 GPa, Poisson's ratio 0.24. The crystal is so anisotropic that the mean is only a rough guide, since Reuss's and Voigt's bounds put the shear modulus between 31.3 and 42.5 GPa.", "Held at the hybrid's lattice and not its own, and with its atoms relaxed, r²SCAN gives a bulk modulus of 54.8 GPa and a shear modulus of 34.1 GPa."]}, "run_times": {"this_calculation": ["r²SCAN relaxation in a fixed cell for the elastic constants, 5 runs (4 atoms, 8×8×8 k-mesh): from 2 s (1 step) to 27 s (12 steps) on 4 vCPUs (Intel Xeon), summing to 56 s.", "B3LYP relaxation in a fixed cell for the elastic constants, 4 runs (4 atoms, 5×5×5 k-mesh): from 2 s (1 step) to 52 s (9 steps) on 16 vCPUs (AMD EPYC), summing to 91 s.", "r²SCAN single point for the elastic constants, 8 runs (4 atoms): from 1 s (5×5×5 k-mesh) to 3 s (8×8×8 k-mesh) on 4 vCPUs (Intel Xeon), summing to 17 s.", "Together these used 29 vCPU-minutes."]}}